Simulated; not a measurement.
{"formula": "EuCd2P2", "space_group": "P-3m1", "property": "relaxed structure and ground state", "method": {"name": "r²SCAN0", "program": "our DFT code", "in_general": "The crystal is relaxed with density functional theory in our DFT code, a plane-wave PAW code, using r²SCAN0, a hybrid of r²SCAN with a quarter of exact exchange, with spin. DFT starts from a learned potential's guess (PET-MAD or PET-OMat) where that lies near the starting structure, and from the starting structure too where the guess goes far. A few collinear magnetic orders are tried wherever a moment survives, and the relaxation keeps the starting symmetry unless such an order lowers it. All this is at 0 K, for perfectly ordered crystals, without zero-point energy, spin–orbit coupling, a Hubbard U or long-range dispersion forces. Here r²SCAN relaxes each crystal first and searches its magnetic orders. r²SCAN0 then relaxes it again on a coarser k-mesh, and its energy is corrected to the usual mesh by the change that r²SCAN shows between the two. In HSE06, where we tested it, that leaves an error of about 2 meV per atom in an insulator, and up to 20 in a metal. Where both functionals give a crystal no moments and a gap of over 0.15 eV, and r²SCAN shows that the coarser mesh displaces its structure, that is corrected in the same way.", "caveats": ["With divalent europium a hybrid's gap can depend on the code. In HSE06, on the same structures of 18 such crystals, VASP's gap was 6 to about 75% narrower than that of our DFT code, with a median of 13%. The difference was mostly about 0.2 eV, so it matters most in narrow gaps. Our DFT code is probably nearer to HSE06's own result, since its all-electron and PAW gaps agreed within 3% in three such crystals, though no independent code has confirmed that."]}, "notes": ["Eu's 4f electrons are in the valence. Functionals often place such levels poorly, and we haven't tested r²SCAN0 on them."], "caution": "Some of these results are doubtful; see the notes after them.", "values": {"volume_Å3_per_atom": 23.43, "density_g_per_cm3": 6.22, "formation_energy_eV_per_atom": -0.798, "band_gap_eV": 1.9, "least_direct_gap_eV": 1.9, "magnetic_order": "ferromagnetic", "net_spin_moment_μB_per_formula_unit": 7.0, "largest_atomic_spin_moment_μB": 6.93}, "structure": {"cell": {"a": 4.333, "c": 7.206}, "sites": [["Eu", "1a", 0, 0, 0], ["Cd", "2d", "1/3", "2/3", 0.3638], ["P", "2d", "1/3", "2/3", 0.748]], "relaxed_in": "r²SCAN0", "starting_structure": "a calculated one from the Materials Project", "before_relaxation": {"space_group": "P-3m1", "cell": {"a": 4.34, "c": 7.133}, "sites": [["Eu", "1a", 0, 0, 0], ["Cd", "2d", "1/3", "2/3", 0.3616], ["P", "2d", "1/3", "2/3", 0.753]]}}, "notes_on_the_results": {"notes": ["Relaxed EuCd₂P₂: space group P-3m1, 5 atoms in the primitive cell, 23.43 Å³ per atom, 6.22 g/cm³", "Neighbours: Eu has 6 P at 3.09 Å and 6 Cd at 3.62 Å [EuP₆ octahedron]. Cd has 4 P (3 at 2.63 and 1 at 2.77 Å), 3 Cd at 3.18 Å and 3 Eu at 3.62 Å [CdP₄ tetrahedron]. P has 4 Cd (3 at 2.63 and 1 at 2.77 Å) and 3 Eu at 3.09 Å.", "Formation energy: −0.798 eV per atom, from distorted bcc Eu (space group Cmme, antiferromagnetic in the lowest state that our search found in r²SCAN0), hcp Cd (space group P6_3/mmc) and black P (space group Cmce; measured enthalpies usually start from red P or else from white P, which lies higher).", "Magnetism: undecided, since r²SCAN0 can't rank its best parallel and opposed orders. The results here are for the one that is ferromagnetic, with a net moment of 7.00 μB per formula unit (μ₀M = 0.696 T). The moments within atomic spheres, whose radii are about 0.4 of each atom's shortest bond and so grow with it, are Eu 6.93 μB. r²SCAN searched the magnetic orders from five collinear starts, and its best with opposed spins was then relaxed in r²SCAN0, as were parallel spins. In r²SCAN0 it lies 0.3 meV per Eu below them, which is too little to rank them. In r²SCAN itself, the best order with opposed spins lies 1.8 meV per Eu above parallel spins. The parallel state has little or no gap there.", "r²SCAN0 began from r²SCAN's result, and ran on a coarser k-mesh. r²SCAN makes this crystal a metal, unlike r²SCAN0, so it can't correct the energy for that mesh, which may leave it off by a few meV per atom.", "r²SCAN had relaxed the crystal to 23.15 Å³ per atom.", "Band gap (r²SCAN0): 1.90 eV, direct, at Γ. Both edges belong to the majority spin. On this structure r²SCAN has no gap."]}, "run_times": {"this_calculation": ["Our DFT code, r²SCAN single point, 10 runs (spin-polarised): from 6 s (5 atoms, 144 k-points) to 32 s (5 atoms, 972 k-points) on 4 vCPUs, summing to 2.0 min.", "Our DFT code, r²SCAN single point, 5 runs (spin-polarised): from 8 s (10 atoms, 576 k-points) to 13 s (20 atoms, 128 k-points, light settings) on 16 vCPUs (AMD EPYC), summing to 51 s.", "Our DFT code, r²SCAN relaxation (5 atoms, 450 k-points, spin-polarised, 5 steps): 8 s on 16 vCPUs (AMD EPYC).", "Our DFT code, r²SCAN0 single point, 3 runs (spin-polarised): from 23 s (5 atoms, 144 k-points) to 40 s (10 atoms, 72 k-points) on 16 vCPUs (AMD EPYC), summing to 98 s.", "Our DFT code, PBEsol+U single point, 4 runs (spin-polarised): from 4 s (10 atoms, 16 k-points) to 6 s (5 atoms, 36 k-points) on 4 vCPUs (AMD EPYC), summing to 20 s.", "Our DFT code, PBEsol+U search for the lowest filling of the orbitals, 2 runs (spin-polarised, light settings): 6 s (5 atoms, 36 k-points) and 7 s (10 atoms, 16 k-points) on 4 vCPUs (AMD EPYC).", "Our DFT code, r²SCAN0 single point, 2 runs (spin-polarised): 42 s (5 atoms, 144 k-points) and 2.5 min (10 atoms, 72 k-points) on 16 vCPUs (AMD EPYC).", "Our DFT code, r²SCAN0 relaxation, 2 runs (spin-polarised, 5 steps): 90 s (10 atoms, 72 k-points) and 2.9 min (5 atoms, 144 k-points) on 16 vCPUs.", "Our DFT code, r²SCAN single point with band energies, 2 runs (5 atoms, 972 k-points, spin-polarised): 10 s (bands at 237 k-points) and 23 s (bands at 776 k-points) on 16 vCPUs (AMD EPYC).", "Our DFT code, r²SCAN single point with band energies, 2 runs (5 atoms, 972 k-points, spin-polarised): 13 s (bands at 1 k-point) and 14 s (bands at 4 k-points) on 4 vCPUs (AMD EPYC).", "Our DFT code, r²SCAN0 single point with band energies (5 atoms, 196 k-points, bands at 3 k-points, spin-polarised): 28 s on 16 vCPUs (AMD EPYC).", "Together these used 3.2 vCPU-hours."]}}